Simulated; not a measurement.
{"formula": "PdSe2", "space_group": "Pa-3", "property": "the optical frequencies, with the atoms that move in each", "method": {"name": "lattice dynamics at Γ, starting from the crystal as relaxed in vdW-DF-cx", "program": "VASP 6.6.1", "run_in": "vdW-DF-cx", "as_run": ["VASP calculated the vibrations at Γ from displacements in vdW-DF-cx, for the relaxed crystal."], "in_general": "The harmonic frequencies at the zone centre of the primitive cell are calculated in the ground state's own method and magnetic order, for a metal or an insulator. They leave out the longitudinal shift, anharmonicity and the rest of the zone, so they can't show that a crystal is stable. Against 15 or more crystals' measurements, r²SCAN's and HSE06's highest frequency was typically 2 or 3% off, more if soft. Our DFT code gives the force constants, or VASP the forces on displaced atoms, from which our own scripts take them. The scripts impose the crystal's symmetry and the acoustic sum rule, and find the modes."}, "notes": ["VASP calculated the vibrations at Γ from displacements in vdW-DF-cx, for the relaxed crystal."], "structure": {"cell": {"a": 6.181}, "sites": [["Pd", "4a", 0, 0, 0], ["Se", "8c", 0.3847, 0.3847, 0.3847]], "relaxed_in": "vdW-DF-cx", "starting_structure": "a measured one from the Crystallography Open Database"}, "values": {"lowest_optical_vibration_at_Γ_in_cm⁻¹": 60, "highest_vibration_at_Γ_without_the_longitudinal_shift_in_cm⁻¹": 193}, "notes_on_the_results": {"notes": ["Optical vibrations at Γ in cm⁻¹, each with the element that has the largest share of its kinetic energy: 60 (×3, 70% Se), 74 (×3, 70% Pd), 75 (×2, 56% Pd), 78 (71% Se), 130 (×3, 100% Se), 141 (×2, 100% Se), 142 (100% Se), 146 (71% Pd), 147 (×3, 81% Pd), 159 (×3, 51% Se), 174 (×3, 100% Se), 178 (×2, 56% Se), 185 (×3, 70% Se), 193 (×3, 100% Se).", "Each element's frequency in cm⁻¹, if one of its atoms moved in every primitive cell, all in step, with the other atoms held, as a root mean square over sites and directions: Pd 125 and Se 144. The root mean square of all the frequencies at Γ, with the three acoustic ones as zero, is 138 cm⁻¹."]}, "run_times": {"this_calculation": ["VASP, vdW-DF-cx forces in one displaced cell for Γ phonons, 9 runs (12 atoms, 360 k-points): 7.0 to 8.6 min each on 16 vCPUs, summing to 69 min."]}}